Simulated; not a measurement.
{"formula": "C6H6IN", "space_group": "P3_2", "property": "electric field gradients and quadrupole couplings", "method": {"name": "r²SCAN+rVV10", "program": "dft", "known_error": "In our tests on 74 crystals, 83 quadrupole couplings of various elements lay typically 10% from the measured ones, and within 25% four times in five, though small ones can be far off."}, "notes": ["The gradients are for atoms at rest. Vzz is the tensor's principal value of largest size. A coupling is the size of eQVzz/h, for the isotope's tabulated quadrupole moment Q (Stone, IAEA, INDC(NDS)-0833, 2021). A site's number counts its element's sites in the structure's order.", "Spin–orbit coupling is left out, which can move the gradients at and beside I. In our tests it moved some heavy elements' by next to nothing, and Bi's in Bi₂Se₃ by over half.", "Our tests had no ²H, and no ¹⁴N in a molecule. Where water or a CH₃, NH₃ or NH₄ group turns, a measured coupling is an average, and can be far smaller.", "The remaining notes are on the crystal's structure and ground state.", "In a crystal of molecules, the gap in r²SCAN+rVV10 was typically 35 to 45% narrower than by G₀W₀ in our tests."], "caution": "Some of these results are doubtful; see the notes after them.", "structure": {"cell": {"a": 11.159, "c": 4.441}, "sites": [["C", "3a", 0.005, 0.3203, 0], ["C", "3a", 0.0662, 0.2492, 0.1291], ["C", "3a", 0.0747, 0.4259, 0.7917], ["C", "3a", 0.0884, 0.7976, 0.3753], ["C", "3a", 0.1239, 0.7273, 0.17], ["C", "3a", 0.2092, 0.4645, 0.7081], ["H", "3a", 0.0237, 0.4777, 0.6934], ["H", "3a", 0.0582, 0.1143, 0.4482], ["H", "3a", 0.0482, 0.6217, 0.111], ["H", "3a", 0.2199, 0.0763, 0.7862], ["H", "3a", 0.2536, 0.2406, 0.1473], ["H", "3a", 0.2627, 0.5457, 0.543], ["N", "3a", 0.1428, 0.0034, 0.6585], ["I", "3a", 0.4662, 0.1953, 0.4734]], "relaxed_in": "r²SCAN+rVV10", "starting_structure": "a measured one from the Crystallography Open Database"}, "values": {"sites": {"C1": {"Vzz_1e21_V_per_m2": 2.87, "asymmetry": 0.73}, "C2": {"Vzz_1e21_V_per_m2": -2.35, "asymmetry": 0.87}, "C3": {"Vzz_1e21_V_per_m2": 2.66, "asymmetry": 0.29}, "C4": {"Vzz_1e21_V_per_m2": 1.8, "asymmetry": 0.54}, "C5": {"Vzz_1e21_V_per_m2": 3.1, "asymmetry": 0.1}, "C6": {"Vzz_1e21_V_per_m2": 2.28, "asymmetry": 0.13}, "H1": {"Vzz_1e21_V_per_m2": 2.86, "asymmetry": 0.06, "isotope": "2H", "quadrupole_coupling_size_MHz": 0.198, "highest_NQR_line_MHz": 0.151}, "H2": {"Vzz_1e21_V_per_m2": 3.19, "asymmetry": 0.18, "isotope": "2H", "quadrupole_coupling_size_MHz": 0.221, "highest_NQR_line_MHz": 0.176}, "H3": {"Vzz_1e21_V_per_m2": 2.89, "asymmetry": 0.06, "isotope": "2H", "quadrupole_coupling_size_MHz": 0.2, "highest_NQR_line_MHz": 0.153}, "H4": {"Vzz_1e21_V_per_m2": 3.66, "asymmetry": 0.17, "isotope": "2H", "quadrupole_coupling_size_MHz": 0.253, "highest_NQR_line_MHz": 0.201}, "H5": {"Vzz_1e21_V_per_m2": 2.84, "asymmetry": 0.08, "isotope": "2H", "quadrupole_coupling_size_MHz": 0.196, "highest_NQR_line_MHz": 0.151}, "H6": {"Vzz_1e21_V_per_m2": 2.9, "asymmetry": 0.07, "isotope": "2H", "quadrupole_coupling_size_MHz": 0.2, "highest_NQR_line_MHz": 0.154}, "N": {"Vzz_1e21_V_per_m2": -8.23, "asymmetry": 0.31, "isotope": "14N", "quadrupole_coupling_size_MHz": 4.07, "highest_NQR_line_MHz": 3.36}, "I": {"Vzz_1e21_V_per_m2": 103, "asymmetry": 0.03, "Vzz_axis": "towards a neighbouring C", "isotope": "127I", "quadrupole_coupling_size_MHz": 1709, "highest_NQR_line_MHz": 513}}}, "ground_state": {"method": "r²SCAN+rVV10", "program": "dft", "energy_above_hull_meV_per_atom": 246, "magnetic_order": "none"}, "notes_on_the_results": {"notes": ["Among the atoms of I, Vzz lies along 3 different directions.", "By Löwdin's projections, I's p orbital along the axis of Vzz holds 1.13 electrons, and the two across it 1.93 each on average. These counts move charge from anions to cations, so they compare only between sites with like neighbours, and to about 0.03 electron. In our tests such counts followed large changes of a gradient, but not always those of about 10%.", "Where the asymmetry is near 1, Vzz's sign and axis say little."]}, "run_times": {"this_property": ["r²SCAN+rVV10 single point with electric field gradients (42 atoms, 81 k-points): 18 s on 16 vCPUs (AMD EPYC).", "r²SCAN+rVV10 single point (42 atoms, 81 k-points): 21 s on 16 vCPUs (AMD EPYC).", "Together these used 10 vCPU-minutes."]}}